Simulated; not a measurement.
{"formula": "Hf9Mo4S", "space_group": "P6_3/mmc", "property": "relaxed structure and formation energy", "method": {"name": "r²SCAN", "program": "dft", "known_error": "On alloys and other crystals with few anions or none in our tests, it missed measured formation enthalpies by 0.05 eV per atom and volumes by 1.5% on average. Its competing phases and elements may have used any of our builds. Put on one zero, their energies agreed within 0.13 meV per atom in nine of ten, but about one magnetic run in fifty ended in another state."}, "notes": ["A learned potential took the relaxation's first steps, and DFT finished it. No distortion of lower symmetry was looked for, except any that an order of spins or orbitals brings, so the crystal may be unstable against one.", "The values with spin–orbit coupling rest on a further run, with no atom moved. All the others leave it out.", "The hull is built from a list of measured and predicted phases of these elements, in the same method. Most of those were relaxed by a learned potential and then loosely by DFT, which in a few left the potential's cell as it was.", "In our tests the cohesive energies of 22 transition metals missed by 0.4 eV per atom on average, and a compound carries its elements' errors in proportion.", "The states at the Fermi level are averaged over about 0.1 eV.", "A label such as Hf1 counts that element's sites, in the structure's order.", "The formation energy is relative to hcp Hf, bcc Mo and orthorhombic S₈.", "Our list of phases has no other structure of this formula, so none was compared."], "values": {"formation_energy_eV_per_atom": -0.314, "energy_above_hull_meV_per_atom": 8, "cohesive_energy_eV_per_atom": 6.22, "band_gap_eV": 0.0, "states_at_fermi_level_per_eV_per_atom": 0.69, "unenhanced_sommerfeld_coefficient_mJ_per_K2_per_mol_of_atoms": 1.63, "density_g_per_cm3": 12.15, "volume_Å3_per_atom": 19.74, "magnetic_order": "none", "formation_energy_with_spin_orbit_eV_per_atom": -0.317, "band_gap_with_spin_orbit_eV": 0.0, "states_at_fermi_level_with_spin_orbit_per_eV_per_atom": 0.73, "dimensions_of_bonding": 3, "is_polar": false, "nearest_neighbours_Å": {"Hf–S": 2.66, "Mo–Mo": 2.69, "Hf–Mo": 2.86}, "neighbours": {"Hf1": "2 Mo at 2.91 Å, 1 S at 3.15 Å and 10 Hf (6 at 3.21 and 4 at 3.25 Å)", "Hf2": "1 S at 2.66 Å, 4 Mo (1 at 2.86, 1 at 2.98 and 2 at 3.08 Å) and 9 Hf at 3.07 to 3.55 Å", "Mo1": "6 Mo at 2.69 Å and 6 Hf at 2.98 Å [icosahedron]", "Mo2": "4 Mo (2 at 2.69 and 2 at 2.87 Å) and 8 Hf (2 at 2.86, 2 at 2.91 and 4 at 3.08 Å) [icosahedron]", "S": "9 Hf (6 at 2.66 and 3 at 3.15 Å)"}, "lowest_mixture_of_other_formulas": [{"formula": "HfMo2", "space_group": "Fd-3m", "share_of_atoms": 0.429, "formation_energy_eV_per_atom": -0.166, "structure_is_from": "the Materials Project"}, {"formula": "Hf", "share_of_atoms": 0.357}, {"formula": "Hf2S", "space_group": "P6_3/mmc", "share_of_atoms": 0.214, "formation_energy_eV_per_atom": -1.17, "structure_is_from": "the Materials Project"}], "energy_above_that_mixture_meV_per_atom": 8}, "structure": {"cell": {"a": 8.665, "c": 8.5}, "sites": [["Hf", "6h", 0.543, 0.086, 0.25], ["Hf", "12k", 0.1969, 0.3938, 0.0495], ["Mo", "2a", 0, 0, 0], ["Mo", "6h", 0.8897, 0.7794, 0.25], ["S", "2c", "1/3", "2/3", 0.25]], "relaxed_in": "r²SCAN", "before_relaxation": {"source": "a calculated one from the Materials Project", "space_group": "P6_3/mmc", "cell": {"a": 8.684, "c": 8.53}, "sites": [["Hf", "6h", 0.5424, 0.0848, 0.25], ["Hf", "12k", 0.1972, 0.3944, 0.0506], ["Mo", "2a", 0, 0, 0], ["Mo", "6h", 0.8891, 0.7782, 0.25], ["S", "2c", "1/3", "2/3", 0.25]]}}, "notes_on_the_results": {"notes": ["The relaxed crystal is itself among the listed phases, one from the Materials Project, and the Materials Project or the COD lists a sample in its space group.", "No lower state came from starting with parallel spins."]}, "run_times": {"relaxation_and_ground_state": ["The learned potential PET-MAD, first guess at the structure, which DFT may not use (28 atoms): 13 s on 4 vCPUs (Intel Xeon).", "r²SCAN single point, 2 runs (28 atoms): 29 s (4×4×4 k-mesh, light settings) and 47 s (3×3×3 k-mesh, spin-polarised) on 4 vCPUs (AMD EPYC).", "r²SCAN single point, 3 runs (28 atoms): from 19 s (4×4×4 k-mesh, spin-polarised, light settings) to 21 s (6×6×6 k-mesh) on 16 vCPUs (AMD EPYC), summing to 60 s.", "r²SCAN relaxation (28 atoms, 5×5×5 k-mesh, 5 steps): 28 s on 16 vCPUs (AMD EPYC).", "r²SCAN single point with band energies (28 atoms, 5×5×5 k-mesh, bands at 58 k-points): 28 s on 16 vCPUs (AMD EPYC).", "r²SCAN single point with density of states (28 atoms, 4×4×4 k-mesh, 8×8×8 k-mesh for the density of states): 31 s on 16 vCPUs (AMD EPYC).", "r²SCAN+SOC single point with density of states (28 atoms, 4×4×4 k-mesh, 8×8×8 k-mesh for the density of states): 2.4 min on 16 vCPUs (AMD EPYC).", "Together these used 83 vCPU-minutes."]}}